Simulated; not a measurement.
{"formula": "Ba2CaPt4Ga3", "space_group": "P-4m2", "property": "relaxed structure and formation energy", "method": {"name": "r²SCAN", "program": "our DFT code", "known_error": "On alloys and other crystals with few anions or none in our tests, it missed measured formation enthalpies by 0.05 eV per atom and volumes by 1.5% on average. Its competing phases and elements may have used any of our builds. Put on one zero, their energies agreed within 0.13 meV per atom in nine of ten, but about one magnetic run in fifty ended in another state."}, "notes": ["A learned potential took the relaxation's first steps, and DFT finished it. No distortion of lower symmetry was looked for, except any that an order of spins or orbitals brings, so the crystal may be unstable against one.", "The values with spin–orbit coupling rest on a further run, with no atom moved. All the others leave it out. In our tests on six compounds, our DFT code and VASP differed by 0.01 eV per atom on average in the coupling's effect on the formation energy.", "The hull is built from a list of measured and predicted phases of these elements, in the same method. Most of those were relaxed by a learned potential and then loosely by DFT, which in a few left the potential's cell as it was.", "In our tests the cohesive energies of 22 transition metals missed by 0.4 eV per atom on average, and a compound carries its elements' errors in proportion.", "The states at the Fermi level are averaged over about 0.1 eV.", "A label such as Pt1 counts that element's sites, in the structure's order.", "The formation energy is relative to bcc Ba, fcc Ca, fcc Pt and α-Ga.", "Our list of phases has no other structure of this formula, so none was compared."], "structure": {"cell": {"a": 4.497, "c": 11.05}, "sites": [["Ba", "2g", 0, 0.5, 0.2654], ["Ca", "1a", 0, 0, 0], ["Pt", "1c", 0.5, 0.5, 0.5], ["Pt", "1d", 0, 0, 0.5], ["Pt", "2g", 0, 0.5, 0.8473], ["Ga", "1b", 0.5, 0.5, 0], ["Ga", "2g", 0, 0.5, 0.6092]], "relaxed_in": "r²SCAN", "before_relaxation": {"source": "a calculated one from the Alexandria database", "space_group": "P-4m2", "cell": {"a": 4.534, "c": 11.166}, "sites": [["Ba", "2g", 0, 0.5, 0.2666], ["Ca", "1a", 0, 0, 0], ["Pt", "1c", 0.5, 0.5, 0.5], ["Pt", "1d", 0, 0, 0.5], ["Pt", "2g", 0, 0.5, 0.8478], ["Ga", "1b", 0.5, 0.5, 0], ["Ga", "2g", 0, 0.5, 0.6107]]}}, "values": {"formation_energy_eV_per_atom": -0.872, "energy_above_hull_meV_per_atom": 87, "cohesive_energy_eV_per_atom": 4.61, "band_gap_eV": 0.0, "states_at_fermi_level_per_eV_per_atom": 0.51, "unenhanced_sommerfeld_coefficient_mJ_per_K2_per_mol_of_atoms": 1.21, "density_g_per_cm3": 9.69, "volume_Å3_per_atom": 22.34, "magnetic_order": "none", "formation_energy_with_spin_orbit_eV_per_atom": -0.836, "band_gap_with_spin_orbit_eV": 0.0, "states_at_fermi_level_with_spin_orbit_per_eV_per_atom": 0.53, "dimensions_of_bonding": 3, "is_polar": false, "nearest_neighbours_Å": {"Pt–Ga": 2.55, "Ca–Pt": 2.81, "Ba–Pt": 3.41}, "neighbours": {"Ba": "8 Pt (4 at 3.41 and 4 at 3.43 Å), 7 Ga (4 at 3.47, 2 at 3.70 and 1 at 3.80 Å) and 2 Ca at 3.70 Å", "Ca": "4 Pt at 2.81 Å, 4 Ga at 3.18 Å and 4 Ba at 3.70 Å [distorted cuboctahedron]", "Pt1 and Pt2": "4 Ga at 2.55 Å, 4 Pt at 3.18 Å and 4 Ba at 3.43 Å", "Pt3": "3 Ga (1 at 2.63 and 2 at 2.81 Å), 2 Ca at 2.81 Å and 4 Ba at 3.41 Å", "Ga1": "4 Pt at 2.81 Å, 4 Ca at 3.18 Å and 4 Ba at 3.70 Å [distorted cuboctahedron]", "Ga2": "5 Pt (4 at 2.55 and 1 at 2.63 Å) and 4 Ba at 3.47 Å"}, "shortest_distances_of_other_pairs_Å": {"Ga–Ga": 3.99}, "lowest_mixture_of_other_formulas": [{"formula": "BaPtGa", "space_group": "P2_13", "share_of_atoms": 0.45, "formation_energy_eV_per_atom": -0.92, "structure_is_from": "OQMD"}, {"formula": "Ca2Pt3Ga", "space_group": "R-3m", "share_of_atoms": 0.3, "formation_energy_eV_per_atom": -1.05, "structure_is_from": "Alexandria"}, {"formula": "BaPt2Ga2", "space_group": "P2_1/c", "share_of_atoms": 0.25, "formation_energy_eV_per_atom": -0.92, "structure_is_from": "the Materials Project"}], "energy_above_that_mixture_meV_per_atom": 87}, "notes_on_the_results": {"notes": ["No lower state came from starting with parallel spins."]}, "run_times": {"relaxation_and_ground_state": ["The learned potential PET-MAD, first guess at the structure, which DFT may not use (10 atoms): 12 s on 4 vCPUs (AMD EPYC).", "Our DFT code, r²SCAN single point, 5 runs (10 atoms): from 12 s (144 k-points, light settings) to 26 s (384 k-points) on 4 vCPUs (AMD EPYC), summing to 1.7 min.", "Our DFT code, r²SCAN relaxation (10 atoms, 192 k-points, 5 steps): 11 s on 16 vCPUs (AMD EPYC).", "Our DFT code, r²SCAN single point with band energies (10 atoms, 196 k-points, bands at 121 k-points): 18 s on 16 vCPUs (AMD EPYC).", "Our DFT code, r²SCAN single point with density of states (10 atoms, 147 k-points, 1,176-point k-mesh for the density of states): 18 s on 16 vCPUs (AMD EPYC).", "Our DFT code, r²SCAN+SOC single point with density of states (10 atoms, 147 k-points, 1,176-point k-mesh for the density of states): 45 s on 16 vCPUs (AMD EPYC).", "Together these used 32 vCPU-minutes."]}}